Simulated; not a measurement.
{"formula": "Sr2FeHfO6", "space_group": "C2/m", "property": "Bader charges", "method": {"name": "r²SCAN+U (U = 2.5 eV on Fe), with Bader's analysis of the density", "program": "our DFT code", "known_error": "In our tests on over 100 crystals, our DFT code's and VASP's mean charges of an element differed by 0.01 e in the median, and by about 0.3 e at most, in perchlorates, where our DFT code's match a calculation with all the electrons."}, "notes": ["Sites are numbered by element in the order of the structure's list, and are given only where an element's atoms differ by 0.05 e or more.", "A Bader charge is not an oxidation state: in a salt it's usually smaller, and in an alloy it also counts how the atoms share the space.", "Our own script averages the atoms' charges, and gives any maximum of the density on a bond between two like atoms of a non-metal or metalloid to those atoms.", "Electrons between the atoms, as in an electride, count as an atom's unless the density has a maximum there.", "The values leave out spin–orbit coupling.", "The remaining notes are on the crystal's structure and ground state.", "r²SCAN+U can choose the wrong magnetic order, or give one to a crystal that really has none."], "caution": "The crystal's structure or ground state is in some doubt; see the notes after the results.", "values": {"mean_charges_e": {"Sr": 1.63, "Fe": 2.0, "Hf": 2.62, "O": -1.31}, "charges_of_unlike_sites_e": {"O1": -1.34, "O2": -1.27, "O3": -1.29, "O4": -1.34}, "mean_basin_volumes_Å3": {"Sr": 15.9, "Fe": 6.8, "Hf": 9.6, "O": 12.9}}, "structure": {"cell": {"a": 9.769, "b": 5.612, "c": 9.728, "beta": 109.34}, "sites": [["Sr", "4i", 0.122, 0, 0.3776], ["Sr", "4i", 0.3752, 0, 0.1301], ["Fe", "2a", 0, 0, 0], ["Fe", "2d", 0, 0.5, 0.5], ["Hf", "4i", 0.2537, 0, 0.7529], ["O", "4i", 0.1558, 0, 0.9037], ["O", "4i", 0.3672, 0, 0.6022], ["O", "8j", 0.1019, 0.2384, 0.1336], ["O", "8j", 0.117, 0.2529, 0.6325]], "relaxed_in": "r²SCAN+U (U = 2.5 eV on Fe)", "starting_structure": "a calculated one from the Materials Project"}, "ground_state": {"method": "r²SCAN+U", "program": "our DFT code", "energy_above_hull_meV_per_atom": 49, "magnetic_order": "antiferromagnetic"}, "notes_on_the_results": {"notes": ["The remaining notes are on the crystal's structure and ground state.", "The crystal comes out as a metal with its U, which suits insulators: a U favours moments, and an order of charges or orbitals that would open a gap can be missed."]}, "run_times": {"this_property": ["Our DFT code, r²SCAN+U single point with Bader charges (40 atoms, 200 k-points, spin-polarised): 3.2 min on 16 vCPUs (AMD EPYC)."]}}